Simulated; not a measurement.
{"formula": "Zr3Au", "space_group": "Pm-3n", "property": "relaxed structure and ground state", "method": {"name": "r²SCAN", "program": "ABINIT 10.8.3", "in_general": "The crystal is relaxed with density functional theory in ABINIT, a plane-wave PAW code, using r²SCAN, a meta-GGA functional, with spin. DFT starts from a learned potential's guess (PET-MAD or PET-OMat) where that lies near the starting structure, and from the starting structure too where the guess goes far. A few collinear magnetic orders are tried wherever a moment survives, and the relaxation keeps the starting symmetry unless such an order lowers it. All this is at 0 K, for perfectly ordered crystals, without zero-point energy, spin–orbit coupling, a Hubbard U or long-range dispersion forces. ABINIT's PAW files are the JTH set, which was made with PBE."}, "values": {"volume_Å3_per_atom": 20.87, "density_g_per_cm3": 9.36, "formation_energy_eV_per_atom": -0.372, "band_gap_eV": 0.0, "magnetic_order": "none"}, "structure": {"cell": {"a": 5.506}, "sites": [["Zr", "6c", 0.25, 0, 0.5], ["Au", "2a", 0, 0, 0]], "relaxed_in": "r²SCAN", "starting_structure": "a measured one from the Crystallography Open Database", "before_relaxation": {"space_group": "Pm-3n", "cell": {"a": 5.486}, "sites": [["Zr", "6c", 0.25, 0, 0.5], ["Au", "2a", 0, 0, 0]]}}, "measured": ["Measured at an unlisted temperature: a = 5.486 Å (Zeitschrift für Metallkunde 53, 433, 1962; COD 1510331). The relaxed volume is 1.1% larger."], "notes_on_the_results": {"notes": ["Relaxed Zr₃Au: space group Pm-3n, 8 atoms in the primitive cell, 20.87 Å³ per atom, 9.36 g/cm³", "Neighbours: Zr has 10 Zr (2 at 2.75 and 8 at 3.37 Å) and 4 Au at 3.08 Å. Au has 12 Zr at 3.08 Å [icosahedron].", "Formation energy: −0.372 eV per atom, from ω-Zr (space group P6/mmm, lower in r²SCAN than its usual form) and fcc Au (space group Fm-3m).", "Magnetism: no moments. No lower state came from starting with parallel spins. The first, coarse run had moments, which died in the relaxation.", "Band gap (r²SCAN): none, so it is a metal. The density of states at the Fermi level, averaged over about 0.1 eV, is 0.93 per eV per atom."]}, "run_times": {"this_calculation": ["ABINIT, r²SCAN single point, 4 runs (8 atoms): from 75 s (128 k-points, light settings) to 2.9 min (128 k-points, spin-polarised, light settings) on 16 vCPUs (AMD EPYC), summing to 8.0 min.", "The learned potential PET-OMat, finite-difference Hessian to precondition DFT's relaxation, 2 runs (8 atoms): 8 to 9 s each on 4 vCPUs (AMD EPYC).", "ABINIT, r²SCAN relaxation, 2 runs (8 atoms, 128 k-points, spin-polarised, 2 steps): 5.8 to 6.0 min each on 16 vCPUs (AMD EPYC).", "ABINIT, r²SCAN single point with band energies (8 atoms, 256 k-points, bands at 48 k-points): 3.1 min on 16 vCPUs (AMD EPYC).", "Together these used 6.1 vCPU-hours."]}}